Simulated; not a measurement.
{"formula": "Ba3MnN3", "space_group": "P6_3/m", "property": "orbital make-up of the electronic states", "method": {"name": "r²SCAN, with Löwdin's projections of the states", "program": "our DFT code", "known_error": "In our tests on 61 crystals, our DFT code and VASP agreed within 0.05 eV on a centre and 1 point on a share nine times in ten, but another choice of orbitals often changes a share by 10 to 60% of itself, and typically moves a centre by 0.1 eV, or by 0.3 for an early metal's d and 0.7 for a metal's p."}, "notes": ["Our DFT code projects the states on free atoms' orbitals, made orthogonal by Löwdin's method, and our own script averages over energy, so counts and shares are approximate.", "A shell's centre is the mean energy of the middle 80% of its filled states, over all its element's atoms, and its marks are the means around their 10% and 90% points. Its count includes its share of the bonds, so a formally empty shell has one too.", "What a shell has below the lowest energy that is counted, as in the 2s bands of N, O and F, is left out, so its count can be short.", "Energies are from the Fermi level, and states are counted down to −12 eV, or −17 for Ba 5p. A shell may have gaps between its marks, so its centre is a mean and needn't be a level. Weight in a distant band can pull a mark far out, and the centre too.", "Densities of states are of both spins, and are converged to about 5%, except beside narrow peaks and in dips. Those at the Fermi level are averaged over about 0.1 eV, so beside a steep edge they take in its tail.", "The rest of the states lies in shells that aren't named, such as most elements' outer s, or in no orbital, as between the atoms. Most metals' empty p shells aren't projected on, so their neighbours' counts and shares take in part of that weight.", "The empty d shell of Ba is projected on for the shares, and not for the counts.", "The d shell of Ba is wide enough to take in part of the neighbours' states, so its weight at the Fermi level can be too high.", "These states are calculated without spin–orbit coupling, which would split Ba 5p.", "The remaining notes are on the crystal's structure and ground state.", "r²SCAN can give a metal moments that are too large, or that the real one lacks, and can choose the wrong order."], "caution": "The crystal's structure or ground state is in some doubt; see the notes after the results.", "values": {"filled_shells": {"Ba 5p": {"electrons_per_atom": 6.0, "centre_eV": -13.67, "lower_mark_eV": -14.9, "upper_mark_eV": -12.9}, "Mn 3d": {"electrons_per_atom": 5.3, "centre_eV": -3.36, "lower_mark_eV": -4.9, "upper_mark_eV": -0.8}, "N 2p": {"electrons_per_atom": 4.3, "centre_eV": -3.42, "lower_mark_eV": -4.7, "upper_mark_eV": -2.2}}, "states_at_the_fermi_level_per_eV_per_atom": 0.33, "mean_states_per_eV_per_atom_in_ranges_from_the_fermi_level": {"−1.5 to 0 eV": 0.29, "−0.3 to 0 eV": 0.5, "0 to 0.3 eV": 0.35, "0 to 1.5 eV": 0.5}, "shares_at_the_fermi_level_percent": {"Mn 3d": 36, "N 2p": 32, "Ba 5d": 23, "the rest": 9}, "states_at_the_fermi_level_per_eV_per_atom_of_its_element": {"Ba 5d": 0.18, "Mn 3d": 0.85, "N 2p": 0.25}}, "structure": {"cell": {"a": 8.193, "c": 5.479}, "sites": [["Ba", "6h", 0.3625, 0.0833, 0.25], ["Mn", "2c", "1/3", "2/3", 0.25], ["N", "6h", 0.1332, 0.683, 0.25]], "relaxed_in": "r²SCAN", "starting_structure": "a calculated one from the Materials Project"}, "ground_state": {"method": "r²SCAN", "program": "our DFT code", "energy_above_hull_meV_per_atom": 0, "magnetic_order": "antiferromagnetic"}, "notes_on_the_results": {"notes": ["Within 1.5 eV of the Fermi level the density of states, per eV and atom and averaged over about 0.1 eV, is highest (1.15) at +1.25 eV. Unaveraged, it is under 0.002, as in a gap or a very light band, from about −1.33 to −0.48 eV.", "The remaining notes are on the crystal's structure and ground state.", "Without a U, r²SCAN may turn an insulating nitride with moments into a metal: in our tests HSE06 opened a gap of over 0.3 eV in 12 of 40 such metals."]}, "run_times": {"this_property": ["Our DFT code, r²SCAN single point with density of states, 2 runs (14 atoms, 175 k-points, 1,200-point k-mesh for the density of states, spin-polarised): 56 s to 1.7 min each on 16 vCPUs (AMD EPYC).", "Of these, the runs added for the analysis of the shells used 28 vCPU-minutes.", "Of these, the runs added for the analysis of the Fermi level used 15 vCPU-minutes."]}}